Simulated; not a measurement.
{"series": "Core levels after adsorption of MoCl5 on α-cristobalite SiO₂(101)", "what_changes": "how the surface is ended", "about": "These values are gathered from the members' own records, and the series may have further members that aren't given here. A pair of members is compared in the methods that have both. The methods disagree on it if two put it in opposite orders, each by more than any stated margin, and it's otherwise too close to tell if one is within that margin. Signs are counted likewise. A percentage is null where the mean size is within the margin. Agreement between methods doesn't show that they're right.", "quantities": [{"quantity": "Mo 3d5/2 binding energy from the clean face's vacuum level, in eV", "methods_and_checks": ["Plane-wave PAW DFT in VASP 6.6.1, as the difference of total energies with and without a core hole, corrected on a surface for the hole's periodic images. Each functional takes the same structure, which r²SCAN+rVV10 in our DFT code relaxed, mostly from a learned potential's proposal. Each element's binding energies are tied to one measured line, so the functionals' agreement on their size shows little, and it's their changes between members that test them. The runs have a frozen core, and on our test molecules r²SCAN's 2p shifts of Al, Si, P and S were on average 6 to 7% larger than all-electron PySCF's, by up to 0.6 eV, and some metals' were off by as large a share or more. A small shift whose initial- and final-state parts nearly cancel can be off by a larger one. A member with unlike atoms of an element gives the sort that its note names. Unless the quantity names an element, that atom can be of another element from one member to the next, as the one that binds comes first. Outside metals each face has its own zero, its vacuum level, so a change of binding energy between faces includes that of their potentials, and spectra wouldn't show it as it stands. Members can differ in their site and coverage, and their own records have the known errors."], "members": [{"member": "α-cristobalite SiO₂(101) with 4.9 single silanols per nm²", "note": "3d5/2 of Mo in MoCl5, bonded to 5 Cl, and to O of the surface; its own record has a doubt; its sort is unchecked against measurements", "r²SCAN": 238.26, "HSE06": 239.01}, {"member": "α-cristobalite SiO₂(101) with 2.4 OSiMe₃ and 2.4 OH per nm²", "note": "3d5/2 of Mo in MoCl5, bonded to 5 Cl, and to O of the surface; its own record has a doubt; its sort is unchecked against measurements. Its energy was slow to settle, probably as electrons drifted into a level that the hole pulls down, so every functional's value may include some or all of that transfer.", "r²SCAN": 237.3, "HSE06": 238.05, "PBEsol": 236.74}], "agreement": {"margin": 0.1, "all methods": {"on_each_member's_sign": {"agree": 2, "disagree": 0}, "on_each_pair's_order": {"agree": 1, "disagree": 0}}, "HSE06 against r²SCAN": {"on_each_member's_sign": {"agree": 2, "disagree": 0}, "on_each_pair's_order": {"agree": 1, "disagree": 0}, "mean_difference": 0.75, "mean_absolute_difference_as_percent_of_the_mean_size": 0.3, "mean_absolute_difference_in_changes_between_members_as_percent_of_their_mean_size": 0.0}}}, {"quantity": "Cl 2p3/2 binding energy from the clean face's vacuum level, in eV", "methods_and_checks": ["Plane-wave PAW DFT in VASP 6.6.1, as the difference of total energies with and without a core hole, corrected on a surface for the hole's periodic images. Each functional takes the same structure, which r²SCAN+rVV10 in our DFT code relaxed, mostly from a learned potential's proposal. Each element's binding energies are tied to one measured line, so the functionals' agreement on their size shows little, and it's their changes between members that test them. The runs have a frozen core, and on our test molecules r²SCAN's 2p shifts of Al, Si, P and S were on average 6 to 7% larger than all-electron PySCF's, by up to 0.6 eV, and some metals' were off by as large a share or more. A small shift whose initial- and final-state parts nearly cancel can be off by a larger one. A member with unlike atoms of an element gives the sort that its note names. Unless the quantity names an element, that atom can be of another element from one member to the next, as the one that binds comes first. Outside metals each face has its own zero, its vacuum level, so a change of binding energy between faces includes that of their potentials, and spectra wouldn't show it as it stands. Members can differ in their site and coverage, and their own records have the known errors."], "members": [{"member": "α-cristobalite SiO₂(101) with 4.9 single silanols per nm²", "note": "2p3/2 of Cl in MoCl5, bonded to Mo; the mean of 4 at 204.51 and 1 at 205.21 in r²SCAN; its sort is unchecked against measurements", "r²SCAN": 204.65, "HSE06": 204.69}, {"member": "α-cristobalite SiO₂(101) with 2.4 OSiMe₃ and 2.4 OH per nm²", "note": "2p3/2 of Cl in MoCl5, bonded to Mo; the mean of 2 at 203.72 and 3 at 204.28 in r²SCAN; its own record has a doubt; its sort is unchecked against measurements. At least one line's energy was slow to settle, probably as electrons drifted into a level that the hole pulls down, so every functional's value may include some or all of that transfer.", "r²SCAN": 204.06, "HSE06": 204.12, "PBEsol": 204.02}], "agreement": {"margin": 0.1, "all methods": {"on_each_member's_sign": {"agree": 2, "disagree": 0}, "on_each_pair's_order": {"agree": 1, "disagree": 0}}, "HSE06 against r²SCAN": {"on_each_member's_sign": {"agree": 2, "disagree": 0}, "on_each_pair's_order": {"agree": 1, "disagree": 0}, "mean_difference": 0.05, "mean_absolute_difference_as_percent_of_the_mean_size": 0.0, "mean_absolute_difference_in_changes_between_members_as_percent_of_their_mean_size": 3.4}}}, {"quantity": "shift from the substrate's own line, of a surface atom that the species has changed, in eV", "methods_and_checks": ["Plane-wave PAW DFT in VASP 6.6.1, as the difference of total energies with and without a core hole, corrected on a surface for the hole's periodic images. Each functional takes the same structure, which r²SCAN+rVV10 in our DFT code relaxed, mostly from a learned potential's proposal. Each element's binding energies are tied to one measured line, so the functionals' agreement on their size shows little, and it's their changes between members that test them. The runs have a frozen core, and on our test molecules r²SCAN's 2p shifts of Al, Si, P and S were on average 6 to 7% larger than all-electron PySCF's, by up to 0.6 eV, and some metals' were off by as large a share or more. A small shift whose initial- and final-state parts nearly cancel can be off by a larger one. A member with unlike atoms of an element gives the sort that its note names. Unless the quantity names an element, that atom can be of another element from one member to the next, as the one that binds comes first. Outside metals each face has its own zero, its vacuum level, so a change of binding energy between faces includes that of their potentials, and spectra wouldn't show it as it stands. Members can differ in their site and coverage, and their own records have the known errors."], "members": [{"member": "α-cristobalite SiO₂(101) with 4.9 single silanols per nm²", "note": "1s of surface O bonded to H and Si, and to Mo of the species; its sort is unchecked against measurements", "r²SCAN": 1.25, "HSE06": 1.29}, {"member": "α-cristobalite SiO₂(101) with 2.4 OSiMe₃ and 2.4 OH per nm²", "note": "1s of surface O bonded to H and Si, and to Mo of the species; its sort is unchecked against measurements", "r²SCAN": 1.39, "HSE06": 1.45, "PBEsol": 1.29}], "agreement": {"margin": 0.1, "all methods": {"on_each_member's_sign": {"agree": 2, "disagree": 0}, "on_each_pair's_order": {"agree": 1, "disagree": 0}}, "HSE06 against r²SCAN": {"on_each_member's_sign": {"agree": 2, "disagree": 0}, "on_each_pair's_order": {"agree": 1, "disagree": 0}, "mean_difference": 0.05, "mean_absolute_difference_as_percent_of_the_mean_size": 3.8, "mean_absolute_difference_in_changes_between_members_as_percent_of_their_mean_size": 14.3}}}]}